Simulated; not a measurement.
{"formula": "TlBiSnTe3", "space_group": "P2_1/m", "property": "Bader charges", "method": {"name": "r²SCAN+rVV10, with Bader's analysis of the density", "program": "our DFT code", "known_error": "In our tests on over 100 crystals, our DFT code's and VASP's mean charges of an element differed by 0.01 e in the median, and by about 0.3 e at most, in perchlorates, where our DFT code's match a calculation with all the electrons."}, "notes": ["Sites are numbered by element in the order of the structure's list, and are given only where an element's atoms differ by 0.05 e or more.", "A Bader charge is not an oxidation state: in a salt it's usually smaller, and in an alloy it also counts how the atoms share the space.", "Our own script averages the atoms' charges, and gives any maximum of the density on a bond between two like atoms of a non-metal or metalloid to those atoms.", "The values leave out spin–orbit coupling.", "The remaining notes are on the crystal's structure and ground state.", "The ground state's two gaps alone don't show whether spin–orbit coupling has inverted the bands.", "Without spin–orbit coupling, the gap in r²SCAN+rVV10 of a compound of Pb, Bi or Po can be far wider than the real one, as it is in PbTe and Bi₂Te₃.", "With spin–orbit coupling a gap in r²SCAN+rVV10 is usually too narrow, unless the bands are inverted, so it needn't be nearer the real one than the gap without."], "structure": {"cell": {"a": 9.629, "b": 4.401, "c": 9.994, "beta": 100.5}, "sites": [["Tl", "2e", 0.1609, 0.25, 0.1996], ["Bi", "2e", 0.6391, 0.25, 0.1561], ["Sn", "2e", 0.1247, 0.25, 0.5356], ["Te", "2e", 0.1213, 0.25, 0.8308], ["Te", "2e", 0.5877, 0.25, 0.8442], ["Te", "2e", 0.6734, 0.25, 0.4755]], "relaxed_in": "r²SCAN+rVV10", "starting_structure": "a calculated one from the Alexandria database"}, "values": {"mean_charges_e": {"Tl": 0.47, "Bi": 0.82, "Sn": 0.5, "Te": -0.6}, "charges_of_unlike_sites_e": {"Te1": -0.66, "Te2": -0.58, "Te3": -0.56}, "mean_basin_volumes_Å3": {"Tl": 32.2, "Bi": 26.1, "Sn": 27.0, "Te": 41.0}}, "ground_state": {"method": "r²SCAN+rVV10", "program": "our DFT code", "energy_above_hull_meV_per_atom": 43, "magnetic_order": "none"}, "run_times": {"this_property": ["Our DFT code, r²SCAN+rVV10 single point with Bader charges (12 atoms, 90 k-points): 19 s on 16 vCPUs (Intel Xeon)."]}}